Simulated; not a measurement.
{"formula": "C15H17BrO3S", "space_group": "P-1", "property": "spin–orbit splittings at the band edges", "method": {"name": "r²SCAN with spin–orbit coupling", "program": "dft", "known_error": "In our tests on 11 semiconductors with no atom heavier than tellurium, r²SCAN's split-off energies were typically 5% under the measured ones (in Carrier and Wei, arXiv:cond-mat/0403409), while its gaps are usually too narrow, and its spin splittings have had only one test against measurement (Sakano et al., arXiv:1205.3005)."}, "notes": ["The bands, and so the gap, were made self-consistent with spin–orbit coupling, with no atom moved.", "The crystal has an inversion, which with time reversal keeps every level twofold, so no band's spins are split.", "Coordinates of k are in the reciprocal axes of the conventional cell.", "The remaining notes are on the crystal's structure and ground state.", "In a crystal of molecules, the gap in r²SCAN+rVV10 was typically 35 to 45% narrower than by G₀W₀ in our tests."], "structure": {"cell": {"a": 6.221, "b": 8.067, "c": 14.271, "alpha": 98.03, "beta": 97.26, "gamma": 95.71}, "sites": [["C", "2i", 0.0092, 0.2018, 0.4073], ["C", "2i", 0.052, 0.7351, 0.0972], ["C", "2i", 0.0485, 0.0194, 0.3764], ["C", "2i", 0.0741, 0.7136, 0.1964], ["C", "2i", 0.0941, 0.803, 0.9442], ["C", "2i", 0.1099, 0.2839, 0.0951], ["C", "2i", 0.1109, 0.3831, 0.791], ["C", "2i", 0.1512, 0.3527, 0.943], ["C", "2i", 0.1805, 0.8151, 0.0395], ["C", "2i", 0.1873, 0.45, 0.7088], ["C", "2i", 0.2162, 0.3094, 0.4594], ["C", "2i", 0.2377, 0.3649, 0.0379], ["C", "2i", 0.2347, 0.0155, 0.3165], ["C", "2i", 0.3999, 0.3034, 0.3983], ["C", "2i", 0.4437, 0.122, 0.3685], ["H", "2i", 0.0494, 0.7454, 0.6565], ["H", "2i", 0.0564, 0.4318, 0.6488], ["H", "2i", 0.1005, 0.0539, 0.6639], ["H", "2i", 0.0944, 0.9603, 0.4393], ["H", "2i", 0.1203, 0.7947, 0.5475], ["H", "2i", 0.1681, 0.2904, 0.1704], ["H", "2i", 0.186, 0.0581, 0.2479], ["H", "2i", 0.1835, 0.4398, 0.4784], ["H", "2i", 0.2453, 0.5841, 0.7295], ["H", "2i", 0.2688, 0.2633, 0.5263], ["H", "2i", 0.3251, 0.3868, 0.6879], ["H", "2i", 0.3399, 0.8823, 0.0674], ["H", "2i", 0.3561, 0.3618, 0.3346], ["H", "2i", 0.3952, 0.4346, 0.0672], ["H", "2i", 0.4289, 0.8825, 0.6775], ["H", "2i", 0.4507, 0.623, 0.5627], ["H", "2i", 0.5017, 0.0687, 0.4323], ["O", "2i", 0.2477, 0.4247, 0.875], ["O", "2i", 0.3011, 0.7165, 0.364], ["O", "2i", 0.4841, 0.815, 0.233], ["S", "2i", 0.2935, 0.804, 0.2818], ["Br", "2i", 0.2625, 0.913, 0.8631]], "relaxed_in": "r²SCAN+rVV10", "starting_structure": "a measured one from the Crystallography Open Database"}, "values": {"r²SCAN_gap_without_the_coupling_eV": 3.56, "r²SCAN_gap_with_the_coupling_eV": 3.56, "valence_top_at": "zone-boundary point k = (0.5, 0, −0.5)", "conduction_bottom_at": "zone-boundary point k = (0.5, 0, −0.5)", "valence_spin_splitting_meV": 0, "valence_spin_splitting_coefficient_α_eV_Å": 0, "conduction_spin_splitting_meV": 0, "conduction_spin_splitting_coefficient_α_eV_Å": 0}, "ground_state": {"method": "r²SCAN+rVV10", "program": "dft", "energy_above_hull_meV_per_atom": 179, "magnetic_order": "none"}, "notes_on_the_results": {"notes": ["Without the coupling, neither edge is a threefold level that lies clear of the other bands, so no split-off energy is given."]}, "run_times": {"this_property": ["r²SCAN single point, 2 runs (74 atoms): 14 s (18 k-points) and 21 s (60 k-points) on 16 vCPUs.", "r²SCAN single point with band energies, 2 runs (74 atoms, 18 k-points): 13 s (bands at 35 k-points) and 77 s (bands at 87 k-points) on 16 vCPUs.", "r²SCAN+SOC single point with band energies (74 atoms, 18 k-points, with a search for the band edges over many further k-points): 29 s on 16 vCPUs (AMD EPYC).", "Together these used 41 vCPU-minutes."]}}